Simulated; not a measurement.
{"formula": "Ba2AgAu4Zn3", "space_group": "P-4m2", "property": "relaxed structure and formation energy", "method": {"name": "r²SCAN", "program": "dft", "known_error": "On alloys and other crystals with few anions or none in our tests, it missed measured formation enthalpies by 0.05 eV per atom and volumes by 1.5% on average. Its competing phases and elements may have used any of our builds. Put on one zero, their energies agreed within 0.13 meV per atom in nine of ten, but about one magnetic run in fifty ended in another state."}, "notes": ["A learned potential took the relaxation's first steps, and DFT finished it. No distortion of lower symmetry was looked for, except any that an order of spins or orbitals brings, so the crystal may be unstable against one.", "The values with spin–orbit coupling rest on a further run, with no atom moved. All the others leave it out.", "The hull is built from a list of measured and predicted phases of these elements, in the same method. Most of those were relaxed by a learned potential and then loosely by DFT, which in a few left the potential's cell as it was.", "In our tests the cohesive energies of 22 transition metals missed by 0.4 eV per atom on average, and a compound carries its elements' errors in proportion.", "The states at the Fermi level are averaged over about 0.1 eV.", "A label such as Au1 counts that element's sites, in the structure's order.", "The formation energy is relative to bcc Ba, fcc Ag, fcc Au and hcp Zn.", "Our list of phases has no other structure of this formula, so none was compared."], "values": {"formation_energy_eV_per_atom": -0.511, "energy_above_hull_meV_per_atom": 30, "cohesive_energy_eV_per_atom": 3.02, "band_gap_eV": 0.0, "states_at_fermi_level_per_eV_per_atom": 0.41, "unenhanced_sommerfeld_coefficient_mJ_per_K2_per_mol_of_atoms": 0.96, "density_g_per_cm3": 9.8, "volume_Å3_per_atom": 23.16, "magnetic_order": "none", "formation_energy_with_spin_orbit_eV_per_atom": -0.513, "band_gap_with_spin_orbit_eV": 0.0, "states_at_fermi_level_with_spin_orbit_per_eV_per_atom": 0.41, "dimensions_of_bonding": 3, "is_polar": false, "nearest_neighbours_Å": {"Au–Zn": 2.59, "Ag–Au": 2.76, "Ba–Au": 3.47}, "neighbours": {"Ba": "8 Au (4 at 3.47 and 4 at 3.57 Å), 2 Ag at 3.51 Å and 7 Zn (2 at 3.51, 4 at 3.64 and 1 at 3.66 Å)", "Ag": "4 Au at 2.76 Å, 4 Zn at 3.36 Å and 4 Ba at 3.51 Å", "Au1 and Au2": "4 Zn at 2.63 Å, 4 Au at 3.36 Å and 4 Ba at 3.47 Å", "Au3": "3 Zn (1 at 2.59 and 2 at 2.76 Å), 2 Ag at 2.76 Å and 4 Ba at 3.57 Å", "Zn1": "4 Au at 2.76 Å, 4 Ag at 3.36 Å and 4 Ba at 3.51 Å [distorted cuboctahedron]", "Zn2": "5 Au (1 at 2.59 and 4 at 2.63 Å) and 5 Ba (4 at 3.64 and 1 at 3.66 Å)"}, "lowest_mixture_of_other_formulas": [{"formula": "Ba2Au5Zn5", "space_group": "Amm2", "share_of_atoms": 0.514, "formation_energy_eV_per_atom": -0.537, "structure_is_by_analogy": true}, {"formula": "Ba2AgAu3", "space_group": "Fmmm", "share_of_atoms": 0.257, "formation_energy_eV_per_atom": -0.703, "structure_is_from": "Alexandria"}, {"formula": "BaAu2Zn3", "space_group": "Cmcm", "share_of_atoms": 0.171, "formation_energy_eV_per_atom": -0.493, "structure_is_from": "our own calculations"}, {"formula": "Ag", "share_of_atoms": 0.057}], "energy_above_that_mixture_meV_per_atom": 30}, "structure": {"cell": {"a": 4.756, "c": 10.24}, "sites": [["Ba", "2g", 0, 0.5, 0.2528], ["Ag", "1a", 0, 0, 0], ["Au", "1c", 0.5, 0.5, 0.5], ["Au", "1d", 0, 0, 0.5], ["Au", "2g", 0, 0.5, 0.8634], ["Zn", "1b", 0.5, 0.5, 0], ["Zn", "2g", 0, 0.5, 0.61]], "relaxed_in": "r²SCAN", "before_relaxation": {"source": "a calculated one from the Alexandria database", "space_group": "P-4m2", "cell": {"a": 4.802, "c": 10.413}, "sites": [["Ba", "2g", 0, 0.5, 0.2518], ["Ag", "1a", 0, 0, 0], ["Au", "1c", 0.5, 0.5, 0.5], ["Au", "1d", 0, 0, 0.5], ["Au", "2g", 0, 0.5, 0.8629], ["Zn", "1b", 0.5, 0.5, 0], ["Zn", "2g", 0, 0.5, 0.613]]}}, "notes_on_the_results": {"notes": ["No lower state came from starting with parallel spins."]}, "run_times": {"relaxation_and_ground_state": ["The learned potential PET-MAD, first guess at the structure, which DFT may not use (10 atoms): 10 s on 4 vCPUs (AMD EPYC).", "r²SCAN single point, 5 runs (10 atoms): from 12 s (144 k-points, light settings) to 31 s (384 k-points) on 4 vCPUs (AMD EPYC), summing to 1.7 min.", "r²SCAN relaxation (10 atoms, 192 k-points, 6 steps): 15 s on 16 vCPUs (AMD EPYC).", "r²SCAN single point with band energies (10 atoms, 192 k-points, bands at 121 k-points): 28 s on 16 vCPUs (AMD EPYC).", "r²SCAN single point with density of states (10 atoms, 72 k-points, 576-point k-mesh for the density of states): 43 s on 4 vCPUs (AMD EPYC).", "r²SCAN+SOC single point with density of states (10 atoms, 72 k-points, 576-point k-mesh for the density of states): 35 s on 16 vCPUs (AMD EPYC).", "Together these used 31 vCPU-minutes."]}}